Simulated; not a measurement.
{"formula": "KGe2VCl8", "space_group": "P-1", "property": "band gap", "method": {"name": "HSE06, without phonons or spin–orbit coupling", "program": "dft", "known_error": "In our tests on 44 magnetic insulators of 3d metals, HSE06 missed the measured gap, mostly an edge of absorption, by 0.7 eV on average, and was usually too wide."}, "notes": ["The least direct gap is taken within one spin.", "HSE06 can hold up moments and open a false gap in a compound that is really a metal, as many with one d electron or a mixed valence are.", "Coordinates of k are in the reciprocal axes of the conventional cell.", "The remaining notes are on the crystal's structure and ground state.", "r²SCAN+U+rVV10 can choose the wrong magnetic order, or give one to a crystal that really has none."], "caution": "The crystal's structure or ground state is in some doubt; see the notes after the results.", "structure": {"cell": {"a": 6.398, "b": 6.88, "c": 8.07, "alpha": 90.82, "beta": 90.56, "gamma": 121.03}, "sites": [["K", "1a", 0, 0, 0], ["Ge", "2i", 0.3302, 0.6652, 0.6662], ["V", "1b", 0, 0, 0.5], ["Cl", "2i", 0.0624, 0.7616, 0.319], ["Cl", "2i", 0.263, 0.325, 0.3296], ["Cl", "2i", 0.3401, 0.6819, 0.9442], ["Cl", "2i", 0.3337, 0.0682, 0.6685]], "relaxed_in": "r²SCAN+U+rVV10 (U = 1 eV on V)", "starting_structure": "a calculated one from the Alexandria database"}, "values": {"band_gap_eV": 2.33, "gap_type": "indirect", "valence_top_at": "zone-boundary point k = (0.5, 0, 0)", "conduction_bottom_at": "Γ", "least_direct_gap_eV": 2.41, "least_direct_gap_at": "zone-boundary point k = (0.5, 0, 0)", "sizes_of_the_largest_moments_within_atomic_spheres_μB": {"V": 1.73}}, "ground_state": {"method": "r²SCAN+U+rVV10", "program": "dft", "energy_above_hull_meV_per_atom": 57, "band_gap_eV": 1.11, "magnetic_order": "ferromagnetic", "kind_of_order_is_decided_in_this_method": false}, "notes_on_the_results": {"notes": ["Both edges belong to the majority spin.", "The remaining notes are on the crystal's structure and ground state.", "The crystal's relaxation moved far from the starting structure.", "The crystal's strongest bonds, judged by their lengths, formed layers before its relaxation, and now form a three-dimensional network.", "The magnetic order is undecided, since the lowest states are too close to rank with confidence.", "The gap depends on the order: in r²SCAN+U+rVV10 and on the same k-points, another state, with opposed spins and no net moment, has a gap that is 0.24 eV wider."]}, "run_times": {"this_property": ["HSE06 single point with band energies (12 atoms, 24 k-points, bands at 8 k-points, spin-polarised): 68 s on 16 vCPUs (Intel Xeon)."]}}